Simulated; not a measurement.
{"formula": "FeMo3S4", "space_group": "P-1", "property": "effective masses", "method": {"name": "r²SCAN without spin–orbit coupling or phonons, as the bare bands' conductivity masses, averaged over each edge's carriers at 300 K", "program": "The DFT code and BoltzTraP2 26.3.1", "known_error": "We have no test on magnets or on bands as narrow as its electrons', whose masses depend strongly on the functional, and whose real carriers often hop as small polarons."}, "notes": ["A carrier's mass is the harmonic mean over directions.", "The distance to the next band is the least at one k-point, among the states within 0.1 eV of the edge.", "The moments are held in their order, which a real crystal may have lost at 300 K. Another order, even of nearly the same energy, can halve or double a heavy mass.", "The remaining notes are on the crystal's structure and ground state.", "r²SCAN's large moments can open a gap in a chalcogenide or pnictide of Fe, Co or Ni that is really a metal, as FeSe is, though a real gap may also be over twice as wide.", "r²SCAN can choose the wrong magnetic order, or give one to a crystal that really has none.", "r²SCAN puts the magnetic metals Cr, Fe and Co too low in energy beside many of their compounds, so this crystal's energy above the hull may be too high."], "caution": "Some of these results are doubtful; see the notes after them.", "values": {"electron_mass_mₑ": 5.1, "electron_masses_by_direction_mₑ": {"at 30° from the normal to the ac plane": 2.4, "at 51° from a": 11, "at 39° from c": 13}, "electron_density_of_states_mass_mₑ": 6.3, "effective_density_of_conduction_states_at_300_K_per_cm3": 3.9e+20, "distance_to_the_next_conduction_band_of_its_spin_eV": 0.0, "hole_mass_mₑ": 2.6, "hole_masses_by_direction_mₑ": {"at 39° from the normal to the ab plane": 1.5, "at 40° from b": 3.6, "at 46° from c": 4.1}, "hole_density_of_states_mass_mₑ": 4.5, "effective_density_of_valence_states_at_300_K_per_cm3": 2.4e+20, "distance_to_the_next_valence_band_of_its_spin_eV": 0.0}, "structure": {"cell": {"a": 6.486, "b": 6.517, "c": 6.527, "alpha": 98.12, "beta": 91.66, "gamma": 95.43}, "sites": [["Fe", "2i", -0.0119, 0.1486, 0.4102], ["Mo", "2i", 0.2256, 0.4107, 0.0476], ["Mo", "2i", 0.4163, 0.5376, 0.728], ["Mo", "2i", 0.4558, 0.7765, 0.0989], ["S", "2i", 0.1394, 0.7223, 0.8885], ["S", "2i", 0.2042, 0.187, 0.7122], ["S", "2i", 0.2658, 0.6397, 0.3819], ["S", "2i", 0.3608, 0.1401, 0.2262]], "relaxed_in": "r²SCAN", "starting_structure": "a measured one from the Crystallography Open Database"}, "ground_state": {"method": "r²SCAN", "program": "dft", "energy_above_hull_meV_per_atom": 23, "magnetic_order": "antiferromagnetic"}, "notes_on_the_results": {"notes": ["The gap of these bands, 0.46 eV, is well under HSE06's, 1.24, but HSE06 can overstate the gaps of such compounds, so either may be the nearer.", "The real crystal may be a metal, without these band edges.", "The magnetic cell is twice as large as the crystal's primitive cell. That folds the bands, so the next band can be the same one, brought from another wavevector."]}, "run_times": {"this_property": ["r²SCAN single point with band energies, 6 runs (32 atoms, 72 k-points, spin-polarised): from 53 s (bands at 2 k-points) to 5.0 min (bands at 264 k-points) on 16 vCPUs (AMD EPYC), summing to 20 min.", "BoltzTraP2, band interpolation and Boltzmann transport (32 atoms, 22 bands, 577 irreducible k-points): 12 s on 4 vCPUs (AMD EPYC).", "Together these used 5.5 vCPU-hours."]}}